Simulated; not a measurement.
{"formula": "Ba2Bi2O5", "space_group": "P2_1/c", "property": "infrared spectrum", "method": {"name": "r²SCAN, from the harmonic vibrations at Γ and the Born charges", "program": "dft", "known_error": "In our tests of r²SCAN on 200 measured infrared and Raman lines of 41 crystals, half of the frequencies were within 1.6% and nine in ten within 7%, soft ones worst, but no intensity was compared with a measurement."}, "notes": ["By symmetry, the optical modes are 12Ag + 12Bg, seen in Raman spectra alone; and 14Au + 13Bu, seen in infrared spectra alone.", "The lines are at their harmonic, transverse frequencies. Stability away from Γ wasn't calculated. Only some are described one by one, mostly the strongest. Intensities are areas, averaged over directions and for a mole of the formula as it's written. A relative one has the largest as 100, and is null where symmetry forbids the line. Brackets give the direction of the field that is absorbed. Only the main shares of the kinetic energy are given. A line with no motion named may still stretch bonds.", "The values leave out spin–orbit coupling.", "The remaining notes are on the crystal's structure and ground state.", "With spin–orbit coupling a gap in r²SCAN is usually too narrow, so it needn't be nearer the real one than the gap without."], "values": {"infrared_active_lines": 27, "strongest_line_cm-1": 197, "its_intensity_km_per_mol": 1309, "total_intensity_km_per_mol": 7503, "highest_polar_longitudinal_frequency_cm-1": 625, "lines": [{"frequency_cm-1": 42, "symmetry": "Au (∥ b)", "relative_intensity": 0, "raman_active": false, "kinetic_energy": "Bi 47%, Ba 45%"}, {"frequency_cm-1": 91, "symmetry": "Bu (⊥ b)", "relative_intensity": 32, "raman_active": false, "kinetic_energy": "Ba 46%, O 34%, Bi 20%"}, {"frequency_cm-1": 162, "symmetry": "Bu (⊥ b)", "relative_intensity": 30, "raman_active": false, "kinetic_energy": "O 78%"}, {"frequency_cm-1": 175, "symmetry": "Au (∥ b)", "relative_intensity": 29, "raman_active": false, "kinetic_energy": "O 82%"}, {"frequency_cm-1": 197, "symmetry": "Bu (⊥ b)", "relative_intensity": 100, "raman_active": false, "kinetic_energy": "O 89%", "motion": "stretches Bi–O"}, {"frequency_cm-1": 282, "symmetry": "Bu (⊥ b)", "relative_intensity": 35, "raman_active": false, "kinetic_energy": "O 89%"}, {"frequency_cm-1": 455, "symmetry": "Bu (⊥ b)", "relative_intensity": 40, "raman_active": false, "kinetic_energy": "O 97%", "motion": "stretches Bi–O"}, {"frequency_cm-1": 492, "symmetry": "Bu (⊥ b)", "relative_intensity": 51, "raman_active": false, "kinetic_energy": "O 95%", "motion": "stretches Bi–O"}, {"frequency_cm-1": 515, "symmetry": "Au (∥ b)", "relative_intensity": 60, "raman_active": false, "kinetic_energy": "O 95%", "motion": "stretches Bi–O"}, {"frequency_cm-1": 596, "symmetry": "Ag", "relative_intensity": null, "raman_active": true, "kinetic_energy": "O 95%", "motion": "stretches Bi–O"}], "all_absorbing_lines_cm-1": [42, 52, 62, 81, 86, 91, 97, 117, 118, 142, 146, 157, 162, 175, 192, 197, 238, 282, 295, 320, 330, 410, 455, 492, 515, 580, 581], "their_relative_intensities": [0, 25, 1, 1, 4, 32, 9, 8, 12, 5, 10, 11, 30, 29, 9, 100, 6, 35, 4, 21, 11, 15, 40, 51, 60, 20, 22]}, "structure": {"cell": {"a": 7.415, "b": 7.545, "c": 6.166, "beta": 100.36}, "sites": [["Ba", "4e", 0.3662, 0.0758, 0.2245], ["Bi", "4e", 0.1295, 0.6199, 0.2298], ["O", "2a", 0, 0, 0], ["O", "4e", 0.3091, 0.7316, 0.961], ["O", "4e", 0.3139, 0.0875, 0.7569]], "relaxed_in": "r²SCAN", "starting_structure": "a calculated one from the Materials Project"}, "ground_state": {"method": "r²SCAN", "program": "dft", "energy_above_hull_meV_per_atom": 0, "magnetic_order": "none"}, "notes_on_the_results": {"notes": ["The Born charges, as means over directions and each element's atoms, are 2.84 for Ba, 3.51 for Bi and −2.54 for O.", "The remaining notes are on the crystal's structure and ground state.", "Without spin–orbit coupling, a wide gap in r²SCAN of an oxide of Bi is typically within about 10% of the measured edge of absorption."]}, "run_times": {"this_property": ["r²SCAN DFPT Γ-point phonons, permittivity and Born charges with their ground state (18 atoms, 48 k-points, 288-point k-mesh for the field's response in a reduced basis): 22 min on 16 vCPUs (AMD EPYC)."]}}